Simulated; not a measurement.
{"formula": "Ag2GeO3", "space_group": "P2_12_12_1", "property": "point defect", "of": {"defect": "Sb on Ge's site"}, "method": {"name": "r²SCAN supercell at one k-point, searched from several starting structures in PBEsol, relaxed in VASP, given its energies by single points in our DFT code, corrected for its size, and set against HSE06's band edges", "program": "VASP 6.6.1 for the supercells' structures, with our DFT code for their energies, our DFT code for the band edges and the permittivity, and pydefect 0.10.1 for the correction", "known_error": "Twenty donors' levels were 0.15 eV from measured ones on average, but the seven deeper than 0.1 eV were 0.4 off and the worst 1.4; formation energies were 0.5 eV off for Schottky and Frenkel pairs, nearly all in halides, and a like calculation of neutral oxygen vacancies was 0.8 eV off. All those tests but the oxygen vacancies' had VASP's energies for the supercells, and not our DFT code's. The cells weren't relaxed again in our DFT code, which would usually change the energies only slightly."}, "notes": ["Only the nearest neighbours are listed, so longer bonds may be left out.", "The remaining notes are on the crystal's structure and ground state.", "r²SCAN puts Cu's and Ag's filled d levels too high, so such a compound's gap is typically 0.8 to 1.5 eV too narrow, and can close."], "caution": "Some of these results are doubtful; see the notes after them.", "values": {"host_band_gap_eV": 1.31, "stable_charges": [1, 0], "transition_levels": [{"charges": "+1/0", "above_valence_band_eV": 1.23, "below_conduction_band_eV": 0.08}], "formation_energy_with_fermi_level_at_valence_band_top_eV": {"+1": 0.9, "0": 2.12, "-1": 3.5}, "formation_energy_with_fermi_level_in_mid_gap_eV": 1.55, "growth_for_these_energies": {"chemical_potentials_from_elements_at_0_K_eV": {"Sb": -4.56, "Ge": -4.7}, "in_equilibrium_with": ["the phases into which the crystal would decompose, in its place", "solid GeO₂ from the Materials Project", "solid Ag₅GeO₄ from the Materials Project", "solid AgSbO₃ from the Materials Project"]}, "unpaired_electrons": {"+1": 0, "0": 1}}, "structure": {"cell": {"a": 4.655, "b": 6.985, "c": 10.569}, "sites": [["Ag", "4a", 0.0174, 0.1039, 0.2729], ["Ag", "4a", 0.0905, 0.1292, 0.6245], ["Ge", "4a", 0.019, 0.6319, 0.5646], ["O", "4a", 0.1516, 0.9154, 0.959], ["O", "4a", 0.1945, 0.6436, 0.7107], ["O", "4a", 0.2279, 0.3282, 0.9404]], "relaxed_in": "r²SCAN", "starting_structure": "a calculated one from the Materials Project"}, "ground_state": {"method": "r²SCAN", "program": "our DFT code", "energy_above_hull_meV_per_atom": 15, "magnetic_order": "none"}, "notes_on_the_results": {"notes": ["Charges from +1 to −1 were calculated, in a supercell of 96 atoms whose images lie 11.6 Å apart. There, at one mean-value k-point, away from Γ, VASP relaxed ten defect structures with PBEsol, and then, with r²SCAN, the best at each charge that the defect held. A relaxation stops, often at its first step in the second functional, once it is predicted to gain under 4 meV more in the first or 8 meV in the second, and that gain is counted. One that runs out of steps may have up to 50 meV left. The size correction (after Kumagai and Oba) uses a static permittivity of 9.2 to 9.7 by axis, from our DFT code's perturbation theory with r²SCAN. That functional gives this crystal a direct gap of only 0.51 eV, so the permittivity is a rough one, from a coarse k-mesh that avoids the points of high symmetry.", "Aligned by the mean electrostatic potential, HSE06's valence-band top lies 0.71 eV below r²SCAN's, and its conduction-band bottom 0.19 eV above r²SCAN's, whose gap is 0.41 eV with the supercell's settings. Unless it is said below, a deep level stays put while those edges move, so its depth changes by that edge's shift.", "The formation energies and levels are from single points in our DFT code with r²SCAN, at the same k-point, on the structures that VASP relaxed: the perfect cell's and the defect's at charges of +1, 0 and −1. The elements' energies are our DFT code's too, as the chemical potentials are. The structures, the spins and the orbitals that decide which states count are VASP's. So are r²SCAN's own gap and band edges above.", "No negative state was found to be stable in the gap (though the crossing (0/−1) lies only 0.07 eV inside the conduction band).", "At a charge of +1, it has 4 O at 1.87 to 1.93 Å, where Ge had 4 O at 1.73 to 1.79 Å. At a charge of 0, with one unpaired electron and 35% of the atoms' spin on two O and one Sb, it has 4 O at 1.92 to 1.98 Å, where Ge had 4 O at 1.73 to 1.79 Å, and lies 0.3 Å off the site.", "At a charge of −1 it or the atoms near it can rearrange, but the best such structure that was found misses being stable by 0.07 eV where it comes nearest: it has 4 O at 1.93 to 2.05 Å, where Ge had 4 O at 1.73 to 1.79 Å, and lies 0.5 Å off the site, and one O atom has moved 0.7 Å away from the defect's site.", "By these energies the crystal can't form from O₂ at 1000 K and 1 bar (−1.10 eV for O), so, of the growths that its competing phases allow, the one that needs the least of that gas is taken, whether or not it is the best. These energies put the crystal 15 meV per atom above its competing phases of other formulas, which is within the functional's error, so it is taken as level with them, which narrows the chemical potentials' range or fixes them.", "Not every starting structure settled in the search for a distortion that traps an electron at a charge of +1, so a lower state at a charge of 0 may have been missed. At a charge of −1 the extra electrons spread widely from each of the search's usual starting structures that settled in PBEsol, whose conduction band lies too low. So four distorted starting structures were relaxed again at a k-point where that band lies 0.51 eV higher. The lowest structure that kept those electrons localised was relaxed in r²SCAN at the usual k-point, and kept them there too."]}, "run_times": {"this_property": ["Our DFT code, r²SCAN single point, 5 runs: from 24 s (24 atoms, 36 k-points) to 2.8 min (96 atoms, 1 k-point, spin-polarised) on 4 vCPUs, summing to 6.8 min.", "Our DFT code, HSE06 single point with band energies (24 atoms, 64 k-points, bands at 1 k-point): 2.7 min on 32 vCPUs (AMD EPYC).", "Our DFT code, r²SCAN single point with band energies (24 atoms, 64 k-points, bands at 4 k-points): 1.7 min on 4 vCPUs (Intel Xeon).", "Our DFT code, r²SCAN DFPT permittivity and Born charges with their ground state (24 atoms, 30 k-points): 5.7 min on 16 vCPUs (AMD EPYC).", "Our DFT code, r²SCAN DFPT Γ-point phonons with their ground state (24 atoms, 30 k-points): 79 min on 16 vCPUs (AMD EPYC).", "pydefect, finite-size charge corrections, 10 runs: 2 to 3 s each on 4 vCPUs (AMD EPYC), summing to 21 s.", "Its runs, timed or not, include those on the perfect crystal, and any on an element, but not those behind its hull of competing phases."]}}